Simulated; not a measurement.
{"formula": "Gd(SH)3", "space_group": "P6_3/m", "property": "refractive index and optical absorption", "method": {"name": "r²SCAN by independent particles, moved to HSE06's gap, without excitons, local fields, phonons or spin–orbit coupling", "program": "dft", "known_error": "We have no test on magnets, and in our tests on 54 other crystals with direct gaps over 1.2 eV, it missed the refractive index measured below the gap by 3% on average."}, "notes": ["In a magnet one shift for all transitions is crude, and those within an ion's own shell, which colour many such crystals, are missing. r²SCAN misplaces the f levels of Gd, so the transitions from or to them are unreliable.", "The onsets share the error of HSE06's gap. In our tests on 150 semiconductors to which it gave 1 to 4 eV, HSE06 missed the measured gap by 0.3 eV on average, and was up to about 1 eV too narrow in ionic ones.", "The remaining notes are on the crystal's structure and ground state.", "The gap in r²SCAN is typically 20 to 30% too narrow, by our tests.", "r²SCAN can choose the wrong magnetic order, or give one to a crystal that really has none."], "structure": {"cell": {"a": 7.863, "c": 4.216}, "sites": [["Gd", "2c", "1/3", "2/3", 0.25], ["H", "6h", 0.2499, 0.1128, 0.25], ["S", "6h", 0.405, 0.0851, 0.25]], "relaxed_in": "r²SCAN", "starting_structure": "a calculated one, made by putting other elements into a structure from the Materials Project or the Crystallography Open Database and relaxing it with the learned potential PET-OMat"}, "values": {"refractive_index_at_long_wavelengths": 2.18, "electronic_permittivity": 4.75, "refractive_index_at_589_nm": 2.26, "refractive_index_at_589_nm_by_polarisation": {"across c": 2.26, "along c": 2.27}, "birefringence_at_long_wavelengths": 0.008, "birefringence_at_589_nm": 0.016, "abbe_number": 19, "onset_of_direct_absorption_at_1_per_μm_eV": 3.34, "onset_above_band_gap_eV": 0.34, "onset_of_direct_absorption_at_10_per_μm_eV": 4.42, "direct_absorption_at_589_nm_per_μm": 0, "efficiency_of_an_ideal_solar_cell_0.5_μm_thick_by_direct_absorption_percent": 2.1}, "ground_state": {"method": "r²SCAN", "program": "dft", "energy_above_hull_meV_per_atom": 6, "magnetic_order": "ferromagnetic"}, "notes_on_the_results": {"notes": ["Every transition is moved up by 0.61 eV, which makes the least direct gap 3.00 eV, as in HSE06. That is also its band gap.", "The transition across r²SCAN's least direct gap, at Γ, is forbidden or nearly so: its Kane energy 2|p|²/m is under 0.01 eV. The first transition at that point whose mean Kane energy is 1 eV or more lies 1.09 eV higher.", "Direct absorption that is under 1 per μm, but can still matter in a thick piece, begins at the least direct gap of 3.00 eV.", "The polarisations' onsets lie close together: their spread, from where one reaches 1 per μm to where all do, is 0.03 eV.", "Up to 10 eV, the mean ε₂, smoothed by 0.1 eV, has a peak of 7.6 at 6.3 eV.", "Sunlight (AM1.5G) offers 1.9 mA/cm² above the band gap of 3.00 eV, of which a film 500 nm thick on a mirror, with no reflection at its front, absorbs 0.8. With only the radiative loss of a perfect absorber with that gap, a film's efficiency would be 2.1%."]}, "run_times": {"this_property": ["HSE06 single point with band energies (14 atoms, 45 k-points, bands at 5 k-points, spin-polarised): 40 s on 16 vCPUs (Intel Xeon).", "r²SCAN single point with independent-particle optics (14 atoms, 250 k-points, 117 bands, k·p interpolation between the k-points, spin-polarised): 29 s on 16 vCPUs (Intel Xeon).", "r²SCAN single point with independent-particle optics (14 atoms, 250 k-points, 1 k-point for the optics, 46 empty bands, spin-polarised): 24 s on 16 vCPUs (Intel Xeon).", "Together these used 25 vCPU-minutes."]}}